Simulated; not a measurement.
{"formula": "ScBO3", "space_group": "R-3c", "property": "point defect", "of": {"defect": "N on O's site"}, "method": {"name": "HSE06 supercell at one k-point, with the atoms held where r²SCAN left them after a search in PBEsol, and corrected for its size", "program": "VASP 6.6.1, with our DFT code for the band gap and the permittivities, and pydefect 0.10.1 for the correction", "known_error": "Only two deep acceptors' levels were checked, which were 0.06 and 0.13 eV deeper than measured."}, "notes": ["Charges from +3 to −1 were calculated, in a supercell of 80 atoms whose images lie 9.5 Å apart. There, at one mean-value k-point, away from Γ, VASP relaxed 15 defect structures with PBEsol, and then, with r²SCAN, the best at each charge that the defect held. A relaxation stops, often at its first step in the second functional, once it is predicted to gain under 4 meV more in the first or 8 meV in the second, and that gain is counted. One that runs out of steps may have up to 50 meV left. The size correction (after Kumagai and Oba) uses a static permittivity of 12.6 to 13.4 by axis.", "The remaining notes are on the crystal's structure and ground state.", "The gap in r²SCAN is typically 20 to 30% too narrow, by our tests."], "caution": "Some of these results are doubtful; see the notes after them.", "values": {"host_band_gap_eV": 6.3, "stable_charges": [3, 2, 1, 0, -1], "further_charges_may_be_stable": true, "transition_levels": [{"charges": "+3/+2", "above_valence_band_eV": 1.47, "below_conduction_band_eV": 4.83}, {"charges": "+2/+1", "above_valence_band_eV": 1.64, "below_conduction_band_eV": 4.66}, {"charges": "+1/0", "above_valence_band_eV": 1.81, "below_conduction_band_eV": 4.49}, {"charges": "0/-1", "above_valence_band_eV": 2.88, "below_conduction_band_eV": 3.42}]}, "structure": {"cell": {"a": 4.763, "c": 15.302}, "sites": [["Sc", "6b", 0, 0, 0], ["B", "6a", 0, 0, 0.25], ["O", "18e", 0.2893, 0, 0.25]], "relaxed_in": "r²SCAN", "starting_structure": "a measured one from the Crystallography Open Database"}, "ground_state": {"method": "r²SCAN", "program": "our DFT code", "energy_above_hull_meV_per_atom": 0, "magnetic_order": "none"}, "notes_on_the_results": {"notes": ["VASP then ran HSE06 on five of the defect's structures and on the perfect cell, with the atoms held. Those are the states that were stable in r²SCAN or might become so, and the hybrid hasn't tested any other charge. The valence-band top is the perfect cell's highest level, moved by r²SCAN's step from its k-point to the true top, and the gap of 6.3 eV is HSE06's by our DFT code.", "As the Fermi level rises through the gap, the defect's charge goes from +3 to +2, then +1, then 0, then −1. (+3/+2) lies 1.47 eV above the valence-band top and 4.83 eV below the conduction-band bottom. (+2/+1) lies 1.64 eV above the valence-band top and 4.66 eV below the conduction-band bottom. (+1/0) lies 1.81 eV above the valence-band top and 4.49 eV below the conduction-band bottom. (0/−1) lies 2.88 eV above the valence-band top and 3.42 eV below the conduction-band bottom.", "Counting from the valence-band top, the study from r²SCAN's energies, in the same gap, has (+3/+2) at 1.44 eV; (+2/0) at 1.60 eV; (0/−1) at 2.85 eV.", "At a charge of −1, it has 1 B at 1.40 Å and 2 Sc at 2.03 Å, where O had 1 B at 1.38 Å and 2 Sc at 2.13 Å. At a charge of 0, with one unpaired electron and 80% of the atoms' spin on one N, it has 1 B at 1.44 Å and 2 Sc at 2.18 Å, where O had 1 B at 1.38 Å and 2 Sc at 2.13 Å. At a charge of +1, it has 1 B at 1.47 Å, 1 O at 1.53 Å and 1 Sc at 2.20 Å, where O had 1 B at 1.38 Å and 2 Sc at 2.13 Å (of which 1 Sc is now 2.43 Å away), and lies 0.6 Å off the site, and one O atom has moved 0.9 Å towards the defect's site. At a charge of +2, with one unpaired electron and 65% of the atoms' spin on one N, it has 1 O at 1.38 Å, 1 B at 1.50 Å and 1 Sc at 2.26 Å, where O had 1 B at 1.38 Å and 2 Sc at 2.13 Å (of which 1 Sc is now 2.97 Å away), and lies 0.9 Å off the site, and one O atom has moved 0.8 Å towards the defect's site. At a charge of +3, it has 1 O at 1.28 Å and 1 B at 1.53 Å, where O had 1 B at 1.38 Å and 2 Sc at 2.13 Å (of which 2 Sc are now 2.39 to 3.80 Å away), and lies 1.5 Å off the site, and one B atom has moved 1.5 Å off its site.", "At a charge of +3, HSE06 leaves a force of 1.2 eV/Å, net of any in the perfect cell, on an atom, so that state might gain up to some tenths of an eV by relaxing.", "No charge more positive than +3 was calculated, though it may reach one, so a level may be missing. Only the nearest neighbours are listed, so longer bonds may be left out.", "The charges +2 and +1 are stable by 0.09 eV at most, which is within this method's error, so they may not all be stable. HSE06 often makes so wide a gap too narrow, by a few tenths of an eV or, in the widest, by over 2 eV, so levels may lie further from one edge or both than is given, and one just inside the true gap may be missed."]}, "run_times": {"this_property": ["Our DFT code, r²SCAN single point (10 atoms, 108 k-points): 5 s on 4 vCPUs (AMD EPYC).", "Our DFT code, HSE06 single point with band energies (10 atoms, 4×4×4 k-mesh, bands at 1 k-point): 11 s on 16 vCPUs (AMD EPYC).", "Our DFT code, r²SCAN single point with band energies (10 atoms, 196 k-points, bands at 4 k-points): 7 s on 4 vCPUs (AMD EPYC).", "Our DFT code, r²SCAN DFPT Γ-point phonons, permittivity and Born charges with their ground state (10 atoms, 108 k-points, further k-points of its own for the field's response): 11 s on 16 vCPUs (AMD EPYC).", "pydefect, finite-size charge corrections, 21 runs: 2 to 4 s each on 4 vCPUs, summing to 54 s.", "Its runs, timed or not, include those on the perfect crystal, and the semilocal search for the defect's structures."]}}